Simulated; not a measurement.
{"formula": "Ni4PtZn3", "space_group": "Pmma", "property": "plasma frequency and Fermi velocity", "method": {"name": "r²SCAN", "program": "The DFT code and BoltzTraP2 26.3.1", "known_error": "In our tests on 28 metals, its plasma frequencies missed the measured ones by 13% in the median and were mostly too high, most of all in the magnets Fe and FeSn, at 1.7 and 2.6 times the measured."}, "notes": ["BoltzTraP2 interpolated the bands from 195 irreducible k-points. The sums over the Fermi surface are at 300 K, without spin–orbit coupling. The plasma frequency is Drude's, unscreened. All electrons are taken to have one mean free path λ, which isn't calculated. Correlations that make electrons heavier are left out.", "These are the figures of the magnetic order that is given, and can change much with that order."], "caution": "The crystal's structure or ground state is in some doubt; see the notes after the results.", "structure": {"cell": {"a": 8.354, "b": 5.279, "c": 4.355}, "sites": [["Ni", "4g", 0, 0.2581, 0], ["Ni", "4k", 0.25, 0.2531, 0.3534], ["Pt", "2c", 0, 0, 0.5], ["Zn", "2d", 0, 0.5, 0.5], ["Zn", "2e", 0.25, 0, 0.8677], ["Zn", "2f", 0.25, 0.5, 0.8713]], "relaxed_in": "r²SCAN", "starting_structure": "a calculated one from the Alexandria database"}, "values": {"plasma_frequency_eV": 3.25, "rms_fermi_velocity_1e5_m_per_s": 2.61, "resistivity_times_mean_free_path_1e-16_ohm_m2": 13.9, "lowest_plasma_frequency_eV": 3.12, "highest_plasma_frequency_eV": 3.46, "resistivity_times_mean_free_path_along_best_axis_1e-16_ohm_m2": 12.2, "resistivity_times_mean_free_path_along_worst_axis_1e-16_ohm_m2": 15.2, "spin_polarisation_of_current_percent": 33}, "ground_state": {"method": "r²SCAN", "program": "dft", "energy_above_hull_meV_per_atom": 72, "magnetic_order": "ferromagnetic", "kind_of_order_is_decided_in_this_method": false}, "notes_on_the_results": {"notes": ["The plasma frequency is 3.46 eV along c, 3.17 along b and 3.12 along a, with a root mean square of 3.25.", "The resistivity times λ is 12.2 × 10⁻¹⁶ Ω m² along c, 14.6 along b and 15.2 along a, with a harmonic mean of 13.9.", "The mean plasma frequency is 2.66 eV for the majority spin and 1.88 eV for the minority spin, which add in squares. In these sums the two spins have 0.26 and 0.46 states per eV and atom, with root-mean-square velocities of 3.55 and 1.88 × 10⁵ m/s. With one relaxation time, the current's spin polarisation is 33%, in favour of the majority spin.", "The remaining notes are on the crystal's structure and ground state.", "The magnetic order is undecided, since the lowest states are too close to rank with confidence. DFT often gives a metal weak moments that the real one lacks, so this one's may not be real."]}, "run_times": {"this_property": ["r²SCAN single point with band energies, 3 runs (16 atoms, 448 k-points, spin-polarised): from 71 s (bands at 80 k-points) to 2.7 min (bands at 320 k-points) on 16 vCPUs (Intel Xeon), summing to 5.3 min.", "BoltzTraP2, band interpolation and Boltzmann transport, 2 runs (16 atoms, 24 bands): 5 s (195 irreducible k-points) and 6 s (80 irreducible k-points) on 4 vCPUs (AMD EPYC).", "Together these used 85 vCPU-minutes."]}}